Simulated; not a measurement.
{"title": "A matched pair for the selective deposition of Mo: Mo(CO)₆, with thiophene as the inhibitor, on Mo(110) and on Si₃N₄", "precursor": "Mo(CO)₆ [hexacarbonylmolybdenum]", "inhibitor": "thiophene", "series": ["Selective deposition: Mo(CO)₆ [hexacarbonylmolybdenum], after each inhibitor, on two surfaces. The first is bare Mo(110), and the second is amorphous Si₃N₄ with 4.3 NH₂ and 4.3 NH per nm²"], "method": "Plane-wave PAW DFT, on periodic slabs. Learned potentials quenched any glass and proposed the poses and paths, and r²SCAN+rVV10 refined the lowest, so it gives the structures, bond lengths and charges. The other functionals' energies are single points on those structures, with hybrids only where the slab has a gap. A lower pose or path may exist, and only a few sorts of first reaction were searched. On a layer those were up to three sorts at what is left of the surface, and one attack on the inhibitor.", "known_errors": "Such calculations failed our test of whether they predict a measured selectivity. A kinetic rule, which we fixed beforehand, turned their energies into a call of growth on one surface, on the other, or with no selectivity. It was right for 22 of 50 published cases (44%), where always saying “no selectivity” is right for 25. Of the 25 selective cases it got 6 and had 3 backwards, and it called 9 of the other 25 selective. Where all the functionals agreed it was right for 19 of 38. On 24 further cases it got 11, as does that same guess. This tests the slabs, the energies and that rule together, and says nothing of any one energy's accuracy. The simpler comparisons of rates that are given here weren't tested themselves, and neither they nor the methods' agreement should be read as a forecast of whether or where a film grows. Each surface is one small, ideal patch, which is taken to stay as it is. A rate is that of the most reactive site that was found, however scarce, so a face with few such sites can seem as reactive as one with many. Steps, grain boundaries, dirt, later reactions, the precursor's decomposition in the gas and the growth of nuclei are left out, so a ratio of first steps' rates isn't a film's selectivity. This method's transition states missed our check against measurements: r²SCAN+rVV10 put 18 of 19, mostly of small molecules on silicon and metals, lower against the gas than experiments do, and was off by 0.38 eV on average (76% of their mean size, or 3.7 decades in a rate at 250 °C), and rev-vdW-DF2 by 0.30 eV (59%). A second check judged r²SCAN+rVV10's mean errors by pass marks that we fixed beforehand. Its measurements are mostly of small molecules, and its desorptions mostly of weakly bound ones, near 200 K. The 55 free-energy barriers to desorption from metals were 22% off, mostly too high, which passes, but is no better than guessing one value for all (rev-vdW-DF2 was 30% off, mostly too low, and misses). Without Au and Ag r²SCAN+rVV10's error is 32%, which would miss. The 31 on bare oxides and graphite were 18% off, which passes (rev-vdW-DF2 was 29% off, and misses). The 20 prefactors of desorption were 1.5 decades off, mostly too high, which only just passes, but is no better than guessing one value for all. The 16 free-energy barriers to a first reaction on metals were 26% off, mostly too low, which misses (rev-vdW-DF2 was 26% off, mostly too low, and misses). The 14 free-energy barriers to a layer's decomposition on metals were 51% off, mostly too high, which misses, and is no better than guessing one value for all (rev-vdW-DF2 was 50% off, and misses). The worst was four times too high, in a perfect layer that left its fragments no free site, and 3 more layers gave no value. The 10 chances that a precursor reacts at a collision were 4.2 decades off, too high in 8, which misses, and is no better than guessing one value for all (rev-vdW-DF2 was 4.0 decades off, too high in 8, and misses). About half of those references are our estimates from the dose that saturates a face, whereas the calculation is for its best site. The 12 chances that H₂ or CH₄ reacts at a collision with a metal were 1.6 decades off, too high in 12, which passes (rev-vdW-DF2 was 1.0 decades off, too high in 10, and passes). The 43 full layers' densities were 27% off, which misses. On metals the outcome was right for 42 of 43 molecules that react on heating, and 18 of 27 that leave whole, which misses. Another 5 of its slowest cases hadn't ended. No rate was checked for a precursor of Mo, Ru or Hf, on a native oxide, or for any precursor on a layer. The Si₃N₄ slab isn't in its lowest form. The values here count from the slab as it was prepared, unless they say otherwise.", "definitions": "Energies are electronic ones, in eV, with no zero-point term. A binding energy, a top and a reaction energy count from the surface and the molecule apart, and are negative where they lie lower. A reaction's top is its highest saddle, or what stands in for one, and its products may lie higher still. Its barrier is that top above the whole molecule's bound state, as it's given. No barrier was searched between that state and the gas or a path's start, so the desorption barrier is taken as the binding's size. A reaction's values are those of the site where its path was followed, and its product may lie lower at another. A table of the fastest reaction's rates takes each method's own fastest at each temperature. But on a layer each reaction's way in from the gas was followed too, and gives the top where it's the harder step. A star marks what is bound to the surface, and ·H a molecule or ligand that has taken up a hydrogen.", "rates": {"about": "Rates are by transition-state theory, from each named method's energies on r²SCAN+rVV10's structures, with a value for each temperature. The spread is the range of the methods' logarithms. rev-vdW-DF2 and optB88-vdW are close kin, so their agreement shows little. Gases are ideal, with their translation, rigid rotation, symmetry number and spin. Calculated vibrations are r²SCAN+rVV10's harmonic ones, of the whole molecule and of the surface's light atoms that it engages. A small imaginary one counts as real, and any under 50 cm⁻¹ is raised to that. Estimated vibrations come from a rule of ours, which turns a gas's rigid motions into soft vibrations and is fitted to calculated ones, so their prefactors are only typical ones. On 919 calculated states, most of them outside that fit, it misses the free energy's thermal part by 12% on average (about 13-fold in a rate at 280 °C), and by far more with bulky ligands, so it's shifted to match a like calculated state where there is one. For a bulky precursor that is bonded or reacting on an insulator's layer, that shift instead comes from fits of ours to how tightly its structure is held, made on about 4,000 calculated states. With each face left out in turn, they miss those states' thermal part by 5% on average (about threefold in a rate at 250 °C). They're less sure in the most crowded states, and at a top that is no saddle. On a conductor's layer the same fits are used, and are less sure, since they were made on insulators. They're corrected there by half of their mean miss on the clean face, for that precursor or else for others. Every site is taken to cover 0.2 nm², to match the calculated one, to ignore its neighbours and to trap each molecule that strikes it while it's empty. Desorption follows from that by detailed balance. “At once” marks a constant over kT/h, about 10¹³ s⁻¹, where this theory fails and no spread is given. A reaction's rate is how fast an unreacted site is converted for good, if that were its only reaction. A product can fall back until its by-product leaves, or until a further step uses it up, which is assumed to take a second. Only the time that a site spends unreacted is counted, so a rate can exceed that step's. The rate includes the wait for a molecule, so it can't exceed the collisions, and methods that all reach that limit may still differ on the barrier. Tunnelling, other conformers and a weakly bound molecule's free gliding are left out, so the spread isn't the whole error. These are single steps on an ideal face, and not rates of growth.", "celsius": [150, 250, 350], "pressures_Pa": {"precursor": 10, "inhibitor": 100}}, "surfaces": {"Mo(110)": {"is": "bare Mo(110)", "work_function_eV": {"r²SCAN+rVV10": 4.74}}, "Si₃N₄": {"is": "amorphous Si₃N₄ with 4.3 NH₂ and 4.3 NH per nm²", "note": "This is one patch of 1.2 nm² of one glass, whose sites differ from each other and from other patches'. Its top has tetrahedra that share an edge, which may be unusually reactive.", "slab's_band_edges_from_the_vacuum_eV": {"r²SCAN+rVV10": {"highest_filled": -4.53, "lowest_empty": -0.76}, "HSE06-D3(BJ)": {"highest_filled": -5.15, "lowest_empty": -0.75}}}}, "precursor_on_the_clean_surfaces": {"Mo(110)": {"cell": "1.12 nm², 64 atoms before the gas, 3×3 k-points and 540 eV", "doubts": ["Some of these results are doubtful; see the notes after them."], "whole_molecule": {"held_by": "9 bonds between its C and the face's Mo, 4 bonds between its Mo and the face's Mo and 5 bonds between its O and the face's Mo", "shortest_distances_Å": {"its C to the face's Mo": 2.02, "its Mo to the face's Mo": 2.69, "its O to the face's Mo": 2.12}, "its_most_stretched_bond": "Mo–C, by 22%", "bader_charge_of_the_bound_molecule_e": -3.18, "binding_energy_eV": {"r²SCAN+rVV10": -5.35, "rev-vdW-DF2": -4.77, "optB88-vdW": -4.51, "spread": "0.84 eV (16%)"}, "vibrations": "calculated", "desorption": {"log10_prefactor_per_second_at_250_C": 20.0, "log10_rate_constant_per_second": {"r²SCAN+rVV10": [-44.3, -32.0, -23.7], "rev-vdW-DF2": [-37.4, -26.4, -19.0], "optB88-vdW": [-34.3, -23.9, -16.9], "spread": [10.0, 8.1, 6.8]}}}, "fastest_reaction_by_r²SCAN+rVV10_at_250_C": {"equation": "Mo(CO)₆ → Mo(CO)₅* + CO*", "doubts": ["Some of these results are doubtful; see the notes after them."], "sort": "scission of its Mo–CO bond", "lengths_at_its_top_Å": {"Mo–C, parting": 2.7}, "bader_charge_of_the_gas's_atoms_at_its_end_e": -3.06, "reaction_energy_eV": {"r²SCAN+rVV10": -5.92, "rev-vdW-DF2": -5.3, "optB88-vdW": -5.03, "spread": "0.89 eV (15%)"}, "vibrations": "calculated", "log10_prefactor_per_second_at_250_C": 12.5, "notes_on_the_results": {"doubts": ["One of its bonds parts where no saddle was located, so its saddle is that of another stage.", "Its reaction energy is that of a lower form of the product, to which no way was calculated."]}}, "notes_on_the_results": {"doubts": ["The bound molecule has a bond far longer than in the gas (Mo–C, by 22%), so it's only loosely called whole."]}}, "Si₃N₄": {"whole_molecule": {"held_by": "1 hydrogen bond between its O and the face's H", "shortest_distances_Å": {"its O to the face's H": 2.25}, "bader_charge_of_the_bound_molecule_e": -0.04, "binding_energy_eV": {"r²SCAN+rVV10": -0.55, "rev-vdW-DF2": -0.41, "optB88-vdW": -0.62, "HSE06-D3(BJ)": -0.67, "ωB97M-V": -0.6, "spread": "0.26 eV (47%)"}, "vibrations": "calculated", "desorption": {"log10_prefactor_per_second_at_250_C": 16.8, "log10_rate_constant_per_second": {"r²SCAN+rVV10": [11.6, 12.6, "at once"], "rev-vdW-DF2": ["at once", "at once", "at once"], "optB88-vdW": [10.7, 11.9, 12.7], "HSE06-D3(BJ)": [10.1, 11.4, 12.3], "ωB97M-V": [10.9, 12.1, 12.8]}}}, "fastest_reaction_by_r²SCAN+rVV10_at_250_C": {"equation": "Mo(CO)₆ → Mo(CO)₅* + CO", "sort": "loss of its CO to the gas", "lengths_at_its_top_Å": {"Mo–C, parting": 2.66, "Mo–N, forming": 2.89}, "reaction_energy_with_the_by_product_in_the_gas_eV": {"r²SCAN+rVV10": -0.04, "rev-vdW-DF2": 0.04, "optB88-vdW": -0.15, "HSE06-D3(BJ)": -0.2, "ωB97M-V": -0.19, "spread": "0.24 eV"}, "desorption_barrier_of_the_by_product_eV": {"r²SCAN+rVV10": 0.32, "rev-vdW-DF2": 0.29, "optB88-vdW": 0.37, "HSE06-D3(BJ)": 0.35, "ωB97M-V": 0.32, "spread": "0.08 eV (25%)"}, "vibrations": "calculated", "log10_prefactor_per_second_at_250_C": 12.6}, "other_reactions": [{"equation": "Mo(CO)₆ → MoC₆O₆(NH₂)*, with what it took from the face in brackets", "doubts": ["Some of these results are doubtful; see the notes after them."], "r²SCAN+rVV10": {"reaction_energy_eV": -0.6}, "notes_on_the_results": {"doubts": ["Its reaction energy is that of a lower form of the product, to which no way was calculated."]}}]}}, "inhibitor_on_the_clean_surfaces": {"Mo(110)": {"cell": "1.12 nm², 64 atoms before the gas, 3×3 k-points and 510 eV", "whole_molecule": {"held_by": "6 bonds between its C and the face's Mo and 1 bond between its S and the face's Mo", "shortest_distances_Å": {"its C to the face's Mo": 2.15, "its S to the face's Mo": 2.46}, "its_most_stretched_bond": "C–S, by 9%", "bader_charge_of_the_bound_molecule_e": -1.05, "binding_energy_eV": {"r²SCAN+rVV10": -2.88, "rev-vdW-DF2": -2.63, "optB88-vdW": -2.47, "spread": "0.41 eV (14%)"}, "vibrations": "calculated", "desorption": {"log10_prefactor_per_second_at_250_C": 17.8, "log10_rate_constant_per_second": {"r²SCAN+rVV10": [-16.5, -9.9, -5.5], "rev-vdW-DF2": [-13.5, -7.5, -3.5], "optB88-vdW": [-11.6, -5.9, -2.2], "spread": [4.9, 4.0, 3.3]}}}, "fastest_reaction_by_r²SCAN+rVV10_at_250_C": {"equation": "thiophene → C₄H₄S*, with its ring open", "doubts": ["Some of these results are doubtful; see the notes after them."], "sort": "scission of its C–S bond", "lengths_at_its_top_Å": {"C–S, parting": 1.83}, "bader_charge_of_the_gas's_atoms_at_its_end_e": -1.58, "reaction_energy_eV": {"r²SCAN+rVV10": -4.44, "rev-vdW-DF2": -4.08, "optB88-vdW": -3.93, "spread": "0.51 eV (11%)"}, "vibrations": "calculated", "log10_prefactor_per_second_at_250_C": 12.6, "notes_on_the_results": {"doubts": ["Its saddle is very loose, or another motion's."]}}}, "Si₃N₄": {"whole_molecule": {"held_by": "no bond or hydrogen bond, going by distances", "shortest_distances_Å": {"its H to the face's N": 2.52}, "bader_charge_of_the_bound_molecule_e": -0.01, "binding_energy_eV": {"r²SCAN+rVV10": -0.55, "rev-vdW-DF2": -0.49, "optB88-vdW": -0.62, "HSE06-D3(BJ)": -0.67, "ωB97M-V": -0.61, "spread": "0.18 eV (33%)"}, "vibrations": "calculated", "desorption": {"log10_prefactor_per_second_at_250_C": 15.7, "log10_rate_constant_per_second": {"r²SCAN+rVV10": [10.4, 11.4, 12.1], "rev-vdW-DF2": [11.2, 12.0, 12.6], "optB88-vdW": [9.6, 10.8, 11.5], "HSE06-D3(BJ)": [9.0, 10.3, 11.2], "ωB97M-V": [9.7, 10.8, 11.6], "spread": [2.2, 1.7, 1.4]}}}, "reactions": "None was found, of the sorts that are searched."}}, "inhibitor_layers": {"Mo(110)": {"form": "a layer of C₄H₄S from thiophene, held by S–Mo and C–Mo bonds (thiophene → C₄H₄S*)", "molecules_in_the_cell": 4, "molecules_per_nm2": 2.6, "height_Å": 3.0, "bonds_to_the_face": {"C–Mo": {"for_each_molecule": 7.0, "mean_Å": 2.32}, "S–Mo": {"for_each_molecule": 2.0, "mean_Å": 2.46}}, "share_of_the_face_hidden_from_above": 0.85, "widest_opening_from_above_Å": 1.5, "widest_opening_with_one_missing_Å": 5.4, "energy_of_adding_the_first_eV": {"r²SCAN+rVV10": -4.49, "rev-vdW-DF2": -4.17, "optB88-vdW": -3.99, "spread": "0.50 eV (11%)"}, "notes_on_the_results": {"doubts": ["With one more molecule, other bonds changed as DFT relaxed it, so a denser layer of further products may form."]}}, "Si₃N₄": {"no_layer": "No layer was built, since by r²SCAN+rVV10 the whole molecule leaves within a second even at 100 °C, and no reaction that was found would leave a lasting product within an hour at 1 kPa and up to 400 °C."}}, "run_times": {"about": "Measured hours of all the calculations that this pair draws on, most of which other records share. A card is a GPU.", "programs": ["dft", "dft", "PET-MAD-S 1.6.0", "simple-dftd3 1.7"], "r²SCAN+rVV10": {"core_hours": 533.46}, "rev-vdW-DF2": {"core_hours": 89.92}, "optB88-vdW": {"core_hours": 102.1}, "HSE06-D3(BJ)": {"core_hours": 0.11, "card_hours": 0.06}, "ωB97M-V": {"core_hours": 0.34, "card_hours": 0.09}, "searches, and other runs": {"core_hours": 202.05, "card_hours": 0.11}}}